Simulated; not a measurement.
{"formula": "Ta", "space_group": "Im-3m", "property": "sound speeds, the Debye temperature, and rough estimates of the thermal conductivity", "method": {"name": "Christoffel's equation for sound, starting from the crystal as relaxed in vdW-DF-cx", "program": "VASP 6.6.1", "run_in": "vdW-DF-cx", "by_quantity": ["Debye temperature, longitudinal speed of sound, transverse speed of sound: vdW-DF-cx, from the elastic constants"], "in_general": "The elastic constants, from strained cells in the ground state's own method, give the speeds and the Debye temperature. Cahill's model gives the conductivity of a glass, and Slack's formula a rough one for the crystal, with no scattering calculated and the anharmonicity guessed from Poisson's ratio. In our test on 51 measured crystals, with r²SCAN's elastic constants, Slack's was typically off by a factor of 2.6, either way. The ground state's own program gives the stresses. Our own scripts fit the elastic constants to them, and apply the published formulas."}, "structure": {"cell": {"a": 3.283}, "sites": [["Ta", "2a", 0, 0, 0]], "relaxed_in": "vdW-DF-cx", "starting_structure": "a measured one from the Crystallography Open Database"}, "values": {"longitudinal_sound_speed_of_a_polycrystal_in_km/s": 4.19, "shear_sound_speed_of_a_polycrystal_in_km/s": 1.98, "Debye_mean_of_the_sound_speeds_in_km/s": 2.23, "highest_sound_speed_in_any_direction_in_km/s": 4.27, "lowest_sound_speed_in_any_direction_in_km/s": 1.82, "acoustic_impedance_of_a_polycrystal_in_MRayl": 71.2, "Debye_temperature_from_the_elastic_constants_in_K": 255, "least_lattice_thermal_conductivity_at_300_K_by_Cahill's_model_in_W/(m_K)": 0.63, "lattice_thermal_conductivity_at_300_K_by_Slack's_formula_in_W/(m_K)": null}, "notes_on_the_results": {"notes": ["Sound, from the elastic constants by VASP's vdW-DF-cx: in a polycrystal 4.19 km/s lengthwise and 1.98 in shear, from a bulk modulus of 209 GPa, a shear modulus of 66.9 GPa and a density of 16.98 g/cm³. Its acoustic impedance is 71.2 MRayl.", "The three waves' speeds in km/s are 4.09, 2.10 and 2.10 along a. Over all directions they range from 1.82 to 4.27.", "Debye temperature: 255 K, from a mean speed of 2.23 km/s, which is over the single crystal's directions and weights the slowest waves most.", "Cahill's model gives 0.63 W/(m K) at 300 K for the conductivity that its lattice would have as a glass, which is roughly the least that it could have.", "In vdW-DF-cx it is a metal, whose electrons carry and scatter heat, so Slack's estimate is left out."]}, "run_times": {"this_calculation": ["The learned potential PET-OMat, finite-difference Hessian to precondition DFT's relaxation, 2 runs (1 atom): 1 s each on 4 vCPUs (AMD EPYC).", "VASP, vdW-DF-cx relaxation in a fixed cell for the elastic constants, 2 runs (1 atom, 29×29×29 k-mesh, 1 step): 83 s to 1.8 min each on 16 vCPUs (AMD EPYC).", "Together these used 51 vCPU-minutes."]}}